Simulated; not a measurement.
{"formula": "Sc7Pd2TeSe", "space_group": "Imm2", "property": "optical response and colour of a metal", "method": {"name": "r²SCAN", "program": "dft", "known_error": "In our tests on 21 metals, its reflectance near 633 nm missed the measured one by 4 percentage points in the median, but by 19 to 28 in copper, TiN and AuAl₂, and in an earlier test by 38 in VN."}, "notes": ["The spectrum is that of independent particles, without local fields or spin–orbit coupling. The free electrons' damping isn't calculated, but taken as 0.1 eV. The transitions between bands are smeared by 0.1 eV, and their lifetimes, which would smooth peaks and dips, are left out.", "A reflectance is a flat surface's at normal incidence, and the colour is that of its mirror reflection in daylight. They and ε are means over polarisations. The film is free-standing and has that mean ε, and the sunlight is AM1.5G. The sphere is far smaller than the wavelength, and a value for a range is a mean over photon energy. The dip is the lowest clear local minimum from 390 to 750 nm, and its place is only rough.", "The lowest plasmon is taken as the first energy at which ε₁ rises through zero with an ε₂ under 2, or under 5 if that zero is sharp. The strongest peak of energy loss can lie far higher. Over 8 eV ε₁ often grazes zero, so the plasmon can be many eV wide, and another zero could have counted. Its energy hasn't been tested against measurement."], "structure": {"cell": {"a": 3.725, "b": 14.339, "c": 8.903}, "sites": [["Sc", "2a", 0, 0, 0], ["Sc", "4d", 0, 0.1227, 0.3944], ["Sc", "4d", 0, 0.3214, 0.6139], ["Sc", "4d", 0, 0.3542, 0.254], ["Pd", "4d", 0, 0.2407, 0.9259], ["Te", "2a", 0, 0, 0.654], ["Se", "2b", 0, 0.5, 0.7478]], "relaxed_in": "r²SCAN", "starting_structure": "a calculated one, made by putting other elements into a structure from the Materials Project or the Crystallography Open Database and relaxing it with the learned potential PET-OMat"}, "values": {"unscreened_plasma_energy_of_free_electrons_eV": 2.05, "least_unscreened_plasma_energy_over_polarisations_eV": 0.84, "polarisation_of_plasmon_and_onset": "along a", "lowest_plasmon_eV": 14.49, "interband_onset_eV": null, "reflectance_percent": {"450 nm": 35, "550 nm": 40, "633 nm": 47, "650 nm": 49}, "permittivity_at_633_nm": {"ε1": -1.1, "ε2": 11}, "dip_in_reflectance": {"wavelength_nm": 410, "reflectance_percent": 33}, "interband_ε2": {"0.5 eV": 48, "0.75 eV": 33, "1 eV": 28, "1.25 eV": 24, "1.5 eV": 20, "2 eV": 11, "3 eV": 8.1, "5 eV": 6.8}, "plasmonic_quality_−ε1/ε2_at_633_nm": 0.1, "colour_CIELAB": {"L*": 70, "a*": 4, "b*": 7, "C*": 8}, "sunlight_absorbed_by_an_opaque_piece_percent": 50, "daylight_through_a_10_nm_film_percent": 42, "width_of_hyperbolic_range_eV": 0.0, "absorption_of_a_small_sphere_in_water_um2_per_um3": {"400 to 700 nm": 21, "700 to 1350 nm": 6.5}, "mean_interband_ε2_from_800_to_2500_nm": 29}, "ground_state": {"method": "r²SCAN", "program": "dft", "energy_above_hull_meV_per_atom": 25, "magnetic_order": "none"}, "notes_on_the_results": {"notes": ["The free electrons' plasma energy is 2.05 eV (3.2 along a, 0.8 along b and 1.2 along c). The plasmon is given for light polarised along a, where the crystal conducts best. That polarisation's ε₁ first rises through zero at 0.83 eV, but with an ε₂ of 27 that is too damped to count as a plasmon. The lowest zero that is sharp, or has little loss, is the plasmon at 14.49 eV.", "Up to 8 eV, the mean ε₂ of the transitions between bands has a local peak of 11 at 4.1 eV. For light polarised along a, the ε₂ of the transitions between bands is already over 1 at 0.3 eV, the lowest energy that is looked at, so no onset is given. A clear window, in which it stays under 1 just above the plasmon, is looked for only where the plasmon lies under 5 eV.", "At 633 nm, by axis, ε is −2.5 + 8.0i along a, 1.6 + 13i along b and −2.4 + 12i along c. Depending on the polarisation, it reflects 46% along a, 44% along b and 50% along c, a contrast of 6 points.", "The absorption of a small sphere of it in water has no strong, clear peak between 0.5 and 5 eV, but rises to 65 μm² per μm³ by 5 eV. The sphere's plasmon needs ε₁ near −3.5 and a small ε₂.", "From 0.3 eV, the lowest energy that is looked at, to 2.31 eV, ε₁ is negative for one polarisation and positive for another, and that is the widest of several such stretches. But to count as hyperbolic it has to be larger in size than ε₂ in both, and no such range is 0.05 eV wide. Within that stretch it comes nearest at 0.40 eV, where ε is −49 + 65i along a, 28 + 42i along b and 11 + 73i along c."]}, "run_times": {"this_property": ["r²SCAN single point with independent-particle optics (11 atoms, 288 k-points, 144-point k-mesh for the optics, 189 bands, k·p interpolation between the k-points): 2.6 min on 4 vCPUs (AMD EPYC)."]}}